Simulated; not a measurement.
{"formula": "C12H16Te2", "space_group": "P2_1", "property": "Bader charges", "method": {"name": "r²SCAN+rVV10, with Bader's analysis of an all-electron density by linearised augmented plane waves (LAPW), on the structure that was relaxed by PAW", "program": "dft", "known_error": "We give no figure for the error by LAPW, which is used since the crystal has a C–C bond under 1.3 Å. How the electrons of a short C–C bond, triple or double, are divided between its two carbons is sensitive to the method and the basis, so those carbons' own charges are less sure than an element's mean."}, "notes": ["Sites are numbered by element in the order of the structure's list, and are given only where an element's atoms differ by 0.05 e or more.", "A Bader charge is not an oxidation state: in a salt it's usually smaller, and in an alloy it also counts how the atoms share the space.", "Our own script averages the atoms' charges, and gives any maximum of the density on a bond between two like atoms of a non-metal or metalloid to those atoms.", "The values leave out spin–orbit coupling.", "The remaining notes are on the crystal's structure and ground state.", "In a crystal of molecules, the gap in r²SCAN+rVV10 was typically 35 to 45% narrower than by G₀W₀ in our tests."], "structure": {"cell": {"a": 9.751, "b": 4.541, "c": 14.455, "beta": 104.96}, "sites": [["C", "2a", 0.0071, 0, 0.1547], ["C", "2a", 0.0316, 0.9288, 0.692], ["C", "2a", 0.0496, 0.5483, 0.3757], ["C", "2a", 0.1088, 0.1933, 0.1181], ["C", "2a", 0.1506, 0.6921, 0.4544], ["C", "2a", 0.2133, -0.0028, 0.0853], ["C", "2a", 0.2642, 0.8708, 0.4224], ["C", "2a", 0.3593, 0.687, 0.3763], ["C", "2a", 0.4197, 0.1897, 0.6885], ["C", "2a", 0.4536, 0.4283, 0.1466], ["C", "2a", 0.4769, 0.8701, 0.3529], ["C", "2a", 0.4872, 0.0478, 0.7786], ["H", "2a", 0.0486, 0.3445, 0.8997], ["H", "2a", 0.0507, 0.3322, 0.0591], ["H", "2a", 0.06, 0.8743, 0.2182], ["H", "2a", 0.0928, 0.8372, 0.4919], ["H", "2a", 0.1655, 0.3428, 0.1745], ["H", "2a", 0.1599, 0.8432, 0.0296], ["H", "2a", 0.2021, 0.5257, 0.5073], ["H", "2a", 0.2118, 1.0438, 0.3731], ["H", "2a", 0.2799, 0.8693, 0.1437], ["H", "2a", 0.2953, 0.5833, 0.3108], ["H", "2a", 0.33, 0.9832, 0.4855], ["H", "2a", 0.3347, 0.3329, 0.6996], ["H", "2a", 0.3676, 0.0211, 0.6367], ["H", "2a", 0.4063, 0.5054, 0.4242], ["H", "2a", 0.4311, 0.0452, 0.3023], ["H", "2a", 0.4616, 0.4795, 0.5819], ["Te", "2a", 0.1647, 0.731, 0.807], ["Te", "2a", 0.3599, 0.2285, 0.0205]], "relaxed_in": "r²SCAN+rVV10", "starting_structure": "a measured one from the Crystallography Open Database"}, "values": {"mean_charges_e": {"C": -0.12, "H": 0.01, "Te": 0.68}, "charges_of_unlike_sites_e": {"C1": -0.26, "C2": -0.18, "C3": -0.53, "C4": 0.08, "C5": 0.12, "C6": -0.27, "C7": 0.06, "C8": 0.05, "C9": 0.11, "C10": -0.17, "C11": 0.06, "C12": -0.55, "H1": 0.01, "H2": -0.02, "H3": 0.04, "H4": 0.05, "H5": 0.0, "H6": 0.01, "H7": 0.01, "H8": 0.01, "H9": 0.04, "H10": -0.01, "H11": -0.03, "H12": 0.05, "H13": 0.01, "H14": -0.03, "H15": 0.01, "H16": -0.03}, "mean_basin_volumes_Å3": {"C": 11.0, "H": 6.6, "Te": 34.3}}, "ground_state": {"method": "r²SCAN+rVV10", "program": "dft", "energy_above_hull_meV_per_atom": 274, "magnetic_order": "none"}, "notes_on_the_results": {"notes": ["The remaining notes are on the crystal's structure and ground state.", "Its volume ends 6% smaller than in the measured structure from which it began. The calculation leaves out thermal and zero-point expansion."]}, "run_times": {"this_property": ["r²SCAN+rVV10 all-electron LAPW single point with Bader charges (60 atoms, 60 k-points): 19 min on 16 vCPUs (Intel Xeon)."]}}